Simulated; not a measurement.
{"material": "amorphous Si₀.₉Lu₀.₁O₁.₉₅ on GaN", "family": "amorphous insulators on GaN and silicon carbide", "design": {"channel": "GaN", "host": "Si", "guest": "Lu", "share": 0.1, "nitrogen": 0}, "what": "one periodic stack of amorphous Si₀.₉Lu₀.₁O₁.₉₅ and GaN(0001), with two interfaces", "formula": "Ga120Lu4H18N120O87Si36", "method": "Quenched from the melt with the learned potential PET-MAD, and partly relaxed in r²SCAN with the channel's inner planes held. The barriers use this stack's line-up, HSE06 edges for the channel, and dielectric-dependent PBE0 edges for the vibrating glass. The channel is two mirrored halves, whose backs are capped with hydrogen and face each other across a gap.", "check_against_measurements": {"summary": "Barriers for holes were compared with 18 photoemission values from three groups, mostly of simple oxides on GaN. A change of insulator within one group's values was 0.63 eV off, against 1.03 eV for predicting no change, but among the metal oxides alone it was hardly better than predicting no change. Barriers for electrons failed the same check (1.6 eV off, no better than no change), and oxynitrides, the interface's own dipole and the other properties are unchecked.", "properties": {"barrier for holes": {"bar": "missed, with an error in a change of 0.63 eV, where 0.5 was allowed and predicting no change gives 1.03", "least_change_taken_as_resolved": "0.65 eV"}}, "failed": {"barrier for electrons": "an error in a change of 1.63 eV, against a bar of 0.50 and 1.60 for predicting no change"}}, "known_limit": "Against 12 measured cases on GaN and SiC, ten of this method's conduction edges were within about 0.8 eV, as often high as low. MgO's was about 3 eV too low, and that of an oxide of Al and Ti 1.5 eV too high. So a change in the barrier for electrons between insulators was no better than predicting none.", "caveats": ["By our own rule, a cell is partly crystallised if its cations' strongest Bragg peak is over half a perfect crystal's. Glassy ones have 0.15 to 0.4 of it, and some lie between.", "The hybrid's gaps of these glasses can miss those of real films by about 2 eV either way. Silica's is 9.9 eV against a measured 8.9 (Afanas'ev and Stesmans, 2000), and MgO's barriers on GaN are 2.3 eV for holes and 0.1 for electrons, against a measured 1.2 and 2.8 (Supardan and colleagues, 2019)."], "against_photoemission": "This very pair wasn't compared. In the check's SiO₂ on GaN, the barrier for holes is within 0.1 eV of the median of 2 series of measurements (whose values span 1.2 eV). This design may miss by another amount.", "quench_ps": 13.8, "partly_crystallised": false, "strongest_bragg_peak_of_the_cations": 0.202, "barriers_ev": {"electrons": 3.118, "holes": 2.639}, "r2scan_gap_at_one_k_point_ev": 1.608, "largest_force_left_ev_angstrom": 0.049, "structure_from_learned_potential": {"lattice_angstrom": [[9.567, 5.524, 0.0], [-9.567, 5.524, 0.0], [0.0, 0.0, 47.383]], "sites_fractional": [["Ga", 0.0004, 0.4987, 0.5906], ["Ga", 0.1696, 0.835, 0.5921], ["Ga", 0.9951, 0.9985, 0.5924], ["Ga", 0.1612, 0.3295, 0.5882], ["Ga", 0.3414, 0.6671, 0.5901], ["Ga", 0.3274, 0.1685, 0.5892], ["Ga", 0.4923, 0.5107, 0.5933], ["Ga", 0.6679, 0.8393, 0.5901], ["Ga", 0.4971, 0.0058, 0.5909], ["Ga", 0.6603, 0.3329, 0.5936], ["Ga", 0.8388, 0.6664, 0.5943], ["Ga", 0.8319, 0.1677, 0.5923], ["N", 0.1731, 0.669, 0.5784], ["N", 0.329, 0.0025, 0.5774], ["N", 0.1596, 0.1603, 0.5769], ["N", 0.3279, 0.4966, 0.5763], ["N", 0.5014, 0.8415, 0.5779], ["N", 0.4959, 0.3415, 0.5796], ["N", 0.6696, 0.6683, 0.581], ["N", 0.8325, 0.0021, 0.5772], ["N", 0.666, 0.1701, 0.5788], ["N", 0.8286, 0.4967, 0.5791], ["N", 0.0008, 0.8336, 0.5792], ["N", 0.9958, 0.3319, 0.5777], ["Ga", 0.1677, 0.6672, 0.5373], ["Ga", 0.3322, 0.9996, 0.5367], ["Ga", 0.1653, 0.1647, 0.5364], ["Ga", 0.3334, 0.4996, 0.5361], ["Ga", 0.5003, 0.8349, 0.5368], ["Ga", 0.5002, 0.3352, 0.5378], ["Ga", 0.6677, 0.6663, 0.5381], ["Ga", 0.8339, 0.0009, 0.5369], ["Ga", 0.6672, 0.1676, 0.5376], ["Ga", 0.832, 0.4993, 0.5379], ["Ga", 0.0001, 0.8335, 0.5379], ["Ga", 0.9987, 0.3329, 0.5368], ["N", 0.0, 0.5, 0.5238], ["N", 0.1667, 0.8333, 0.5238], ["N", 0.0, 0.0, 0.5238], ["N", 0.1667, 0.3333, 0.5238], ["N", 0.3333, 0.6667, 0.5238], ["N", 0.3333, 0.1667, 0.5238], ["N", 0.5, 0.5, 0.5238], ["N", 0.6667, 0.8333, 0.5238], ["N", 0.5, 0.0, 0.5238], ["N", 0.6667, 0.3333, 0.5238], ["N", 0.8333, 0.6667, 0.5238], ["N", 0.8333, 0.1667, 0.5238], ["Ga", 0.0, 0.5, 0.4825], ["Ga", 0.1667, 0.8333, 0.4825], ["Ga", 0.0, 0.0, 0.4825], ["Ga", 0.1667, 0.3333, 0.4825], ["Ga", 0.3333, 0.6667, 0.4825], ["Ga", 0.3333, 0.1667, 0.4825], ["Ga", 0.5, 0.5, 0.4825], ["Ga", 0.6667, 0.8333, 0.4825], ["Ga", 0.5, 0.0, 0.4825], ["Ga", 0.6667, 0.3333, 0.4825], ["Ga", 0.8333, 0.6667, 0.4825], ["Ga", 0.8333, 0.1667, 0.4825], ["N", 0.1667, 0.6667, 0.469], ["N", 0.3333, 1.0, 0.469], ["N", 0.1667, 0.1667, 0.469], ["N", 0.3333, 0.5, 0.469], ["N", 0.5, 0.8333, 0.469], ["N", 0.5, 0.3333, 0.469], ["N", 0.6667, 0.6667, 0.469], ["N", 0.8333, 1.0, 0.469], ["N", 0.6667, 0.1667, 0.469], ["N", 0.8333, 0.5, 0.469], ["N", 0.0, 0.8333, 0.469], ["N", 1.0, 0.3333, 0.469], ["Ga", 0.1667, 0.6667, 0.4277], ["Ga", 0.3333, 1.0, 0.4277], ["Ga", 0.1667, 0.1667, 0.4277], ["Ga", 0.3333, 0.5, 0.4277], ["Ga", 0.5, 0.8333, 0.4277], ["Ga", 0.5, 0.3333, 0.4277], ["Ga", 0.6667, 0.6667, 0.4277], ["Ga", 0.8333, 1.0, 0.4277], ["Ga", 0.6667, 0.1667, 0.4277], ["Ga", 0.8333, 0.5, 0.4277], ["Ga", 0.0, 0.8333, 0.4277], ["Ga", 1.0, 0.3333, 0.4277], ["N", 0.0, 0.5, 0.4142], ["N", 0.1667, 0.8333, 0.4142], ["N", 0.0, 0.0, 0.4142], ["N", 0.1667, 0.3333, 0.4142], ["N", 0.3333, 0.6667, 0.4142], ["N", 0.3333, 0.1667, 0.4142], ["N", 0.5, 0.5, 0.4142], ["N", 0.6667, 0.8333, 0.4142], ["N", 0.5, 0.0, 0.4142], ["N", 0.6667, 0.3333, 0.4142], ["N", 0.8333, 0.6667, 0.4142], ["N", 0.8333, 0.1667, 0.4142], ["Ga", 0.0, 0.5, 0.3729], ["Ga", 0.1667, 0.8333, 0.3729], ["Ga", 0.0, 0.0, 0.3729], ["Ga", 0.1667, 0.3333, 0.3729], ["Ga", 0.3333, 0.6667, 0.3729], ["Ga", 0.3333, 0.1667, 0.3729], ["Ga", 0.5, 0.5, 0.3729], ["Ga", 0.6667, 0.8333, 0.3729], ["Ga", 0.5, 0.0, 0.3729], ["Ga", 0.6667, 0.3333, 0.3729], ["Ga", 0.8333, 0.6667, 0.3729], ["Ga", 0.8333, 0.1667, 0.3729], ["N", 0.1667, 0.6667, 0.3594], ["N", 0.3333, 1.0, 0.3594], ["N", 0.1667, 0.1667, 0.3594], ["N", 0.3333, 0.5, 0.3594], ["N", 0.5, 0.8333, 0.3594], ["N", 0.5, 0.3333, 0.3594], ["N", 0.6667, 0.6667, 0.3594], ["N", 0.8333, 1.0, 0.3594], ["N", 0.6667, 0.1667, 0.3594], ["N", 0.8333, 0.5, 0.3594], ["N", 0.0, 0.8333, 0.3594], ["N", 1.0, 0.3333, 0.3594], ["H", 0.3333, 1.0, 0.3379], ["H", 0.1667, 0.1667, 0.3379], ["H", 0.3333, 0.5, 0.3379], ["H", 0.5, 0.8333, 0.3379], ["H", 0.6667, 0.6667, 0.3379], ["H", 0.6667, 0.1667, 0.3379], ["H", 0.8333, 0.5, 0.3379], ["H", 0.0, 0.8333, 0.3379], ["H", 1.0, 0.3333, 0.3379], ["Ga", 0.0022, 0.4973, 0.0005], ["Ga", 0.1688, 0.8328, 0.0011], ["Ga", 0.0175, 0.0092, 0.9951], ["Ga", 0.1834, 0.3357, 0.9989], ["Ga", 0.3356, 0.6689, 0.0012], ["Ga", 0.3564, 0.1744, 0.0003], ["Ga", 0.5104, 0.5085, 0.9985], ["Ga", 0.6737, 0.8335, 0.0014], ["Ga", 0.5067, 0.9987, 0.0003], ["Ga", 0.6555, 0.3243, 0.0008], ["Ga", 0.8404, 0.6709, 0.0012], ["Ga", 0.8393, 0.168, 0.9998], ["N", 0.1667, 0.6657, 0.0144], ["N", 0.3419, 0.0002, 0.013], ["N", 0.1814, 0.1673, 0.0127], ["N", 0.343, 0.506, 0.0129], ["N", 0.5059, 0.8354, 0.014], ["N", 0.5048, 0.3462, 0.0156], ["N", 0.672, 0.6676, 0.0151], ["N", 0.8454, 0.0029, 0.0117], ["N", 0.6701, 0.1658, 0.0137], ["N", 0.8301, 0.4945, 0.0124], ["N", 0.0061, 0.8409, 0.0134], ["N", 0.0104, 0.3313, 0.0125], ["Ga", 0.1665, 0.6666, 0.0551], ["Ga", 0.3344, 0.0002, 0.0547], ["Ga", 0.1679, 0.1658, 0.0539], ["Ga", 0.3351, 0.5003, 0.0543], ["Ga", 0.5008, 0.8337, 0.055], ["Ga", 0.5002, 0.3356, 0.0557], ["Ga", 0.6665, 0.6657, 0.0552], ["Ga", 0.8362, 0.0004, 0.0537], ["Ga", 0.6671, 0.1664, 0.055], ["Ga", 0.8326, 0.4994, 0.0543], ["Ga", 0.0007, 0.8356, 0.0544], ["Ga", 0.0019, 0.3328, 0.0541], ["N", 0.0, 0.5, 0.0683], ["N", 0.1667, 0.8333, 0.0683], ["N", 0.0, 0.0, 0.0683], ["N", 0.1667, 0.3333, 0.0683], ["N", 0.3333, 0.6667, 0.0683], ["N", 0.3333, 0.1667, 0.0683], ["N", 0.5, 0.5, 0.0683], ["N", 0.6667, 0.8333, 0.0683], ["N", 0.5, 0.0, 0.0683], ["N", 0.6667, 0.3333, 0.0683], ["N", 0.8333, 0.6667, 0.0683], ["N", 0.8333, 0.1667, 0.0683], ["Ga", 0.0, 0.5, 0.1096], ["Ga", 0.1667, 0.8333, 0.1096], ["Ga", 0.0, 0.0, 0.1096], ["Ga", 0.1667, 0.3333, 0.1096], ["Ga", 0.3333, 0.6667, 0.1096], ["Ga", 0.3333, 0.1667, 0.1096], ["Ga", 0.5, 0.5, 0.1096], ["Ga", 0.6667, 0.8333, 0.1096], ["Ga", 0.5, 0.0, 0.1096], ["Ga", 0.6667, 0.3333, 0.1096], ["Ga", 0.8333, 0.6667, 0.1096], ["Ga", 0.8333, 0.1667, 0.1096], ["N", 0.1667, 0.6667, 0.1231], ["N", 0.3333, 1.0, 0.1231], ["N", 0.1667, 0.1667, 0.1231], ["N", 0.3333, 0.5, 0.1231], ["N", 0.5, 0.8333, 0.1231], ["N", 0.5, 0.3333, 0.1231], ["N", 0.6667, 0.6667, 0.1231], ["N", 0.8333, 1.0, 0.1231], ["N", 0.6667, 0.1667, 0.1231], ["N", 0.8333, 0.5, 0.1231], ["N", 0.0, 0.8333, 0.1231], ["N", 1.0, 0.3333, 0.1231], ["Ga", 0.1667, 0.6667, 0.1644], ["Ga", 0.3333, 1.0, 0.1644], ["Ga", 0.1667, 0.1667, 0.1644], ["Ga", 0.3333, 0.5, 0.1644], ["Ga", 0.5, 0.8333, 0.1644], ["Ga", 0.5, 0.3333, 0.1644], ["Ga", 0.6667, 0.6667, 0.1644], ["Ga", 0.8333, 1.0, 0.1644], ["Ga", 0.6667, 0.1667, 0.1644], ["Ga", 0.8333, 0.5, 0.1644], ["Ga", 0.0, 0.8333, 0.1644], ["Ga", 1.0, 0.3333, 0.1644], ["N", 0.0, 0.5, 0.1779], ["N", 0.1667, 0.8333, 0.1779], ["N", 0.0, 0.0, 0.1779], ["N", 0.1667, 0.3333, 0.1779], ["N", 0.3333, 0.6667, 0.1779], ["N", 0.3333, 0.1667, 0.1779], ["N", 0.5, 0.5, 0.1779], ["N", 0.6667, 0.8333, 0.1779], ["N", 0.5, 0.0, 0.1779], ["N", 0.6667, 0.3333, 0.1779], ["N", 0.8333, 0.6667, 0.1779], ["N", 0.8333, 0.1667, 0.1779], ["Ga", 0.0, 0.5, 0.2192], ["Ga", 0.1667, 0.8333, 0.2192], ["Ga", 0.0, 0.0, 0.2192], ["Ga", 0.1667, 0.3333, 0.2192], ["Ga", 0.3333, 0.6667, 0.2192], ["Ga", 0.3333, 0.1667, 0.2192], ["Ga", 0.5, 0.5, 0.2192], ["Ga", 0.6667, 0.8333, 0.2192], ["Ga", 0.5, 0.0, 0.2192], ["Ga", 0.6667, 0.3333, 0.2192], ["Ga", 0.8333, 0.6667, 0.2192], ["Ga", 0.8333, 0.1667, 0.2192], ["N", 0.1667, 0.6667, 0.2328], ["N", 0.3333, 1.0, 0.2328], ["N", 0.1667, 0.1667, 0.2328], ["N", 0.3333, 0.5, 0.2328], ["N", 0.5, 0.8333, 0.2328], ["N", 0.5, 0.3333, 0.2328], ["N", 0.6667, 0.6667, 0.2328], ["N", 0.8333, 1.0, 0.2328], ["N", 0.6667, 0.1667, 0.2328], ["N", 0.8333, 0.5, 0.2328], ["N", 0.0, 0.8333, 0.2328], ["N", 1.0, 0.3333, 0.2328], ["H", 0.3333, 1.0, 0.2543], ["H", 0.1667, 0.1667, 0.2543], ["H", 0.3333, 0.5, 0.2543], ["H", 0.5, 0.8333, 0.2543], ["H", 0.6667, 0.6667, 0.2543], ["H", 0.6667, 0.1667, 0.2543], ["H", 0.8333, 0.5, 0.2543], ["H", 0.0, 0.8333, 0.2543], ["H", 1.0, 0.3333, 0.2543], ["O", 0.5277, 0.9428, 0.9556], ["Si", 0.6832, 0.0552, 0.9404], ["Si", 0.4711, 0.1588, 0.6434], ["O", 0.481, 0.942, 0.7534], ["Lu", 0.8668, 0.6097, 0.8443], ["O", 0.231, 0.5176, 0.8925], ["O", 0.8399, 0.4234, 0.6943], ["O", 0.8431, 0.1722, 0.8296], ["O", 0.5995, 0.4443, 0.6852], ["O", 0.1623, 0.8042, 0.6314], ["O", 0.6741, 0.4946, 0.8652], ["O", 0.5093, 0.5238, 0.8286], ["O", 0.6517, 0.7916, 0.9639], ["Si", 0.2763, 0.778, 0.8003], ["Si", 0.0434, 0.6668, 0.7534], ["O", 0.3885, 0.3174, 0.8641], ["Si", 0.9543, 0.1548, 0.7638], ["O", 0.743, 0.9844, 0.9194], ["Si", 0.3946, 0.6311, 0.8887], ["Si", 0.8692, 0.2903, 0.8531], ["O", 0.009, 0.3093, 0.8682], ["Si", 0.0799, 0.3788, 0.8986], ["O", 0.7311, 0.7329, 0.9172], ["O", 0.1701, 0.8606, 0.964], ["O", 0.205, 0.2628, 0.676], ["O", 0.3823, 0.5077, 0.691], ["O", 0.4855, 0.5556, 0.8847], ["Si", 0.4019, 0.7921, 0.94], ["O", 0.7805, 0.8368, 0.7269], ["O", 0.3909, 0.6776, 0.7437], ["Lu", 0.0313, 0.4612, 0.8002], ["Si", 0.0581, 0.9249, 0.8838], ["Si", 0.4078, 0.6209, 0.7746], ["O", 0.9661, 0.4139, 0.9106], ["O", 0.4345, 0.4207, 0.6442], ["O", 0.0644, 0.0736, 0.957], ["O", 0.4548, 0.8081, 0.662], ["O", 0.7759, 0.6573, 0.8112], ["O", 0.3027, 0.8222, 0.7105], ["Si", 0.6178, 0.5665, 0.8021], ["Si", 0.5935, 0.1356, 0.8872], ["O", 0.193, 0.0669, 0.8705], ["Si", 0.8417, 0.0188, 0.6439], ["O", 0.2987, 0.8271, 0.9221], ["O", 0.1152, 0.1798, 0.7686], ["O", 0.3886, 0.3295, 0.7495], ["Si", 0.5711, 0.8716, 0.8568], ["Si", 0.3551, 0.8025, 0.7396], ["Lu", 0.3212, 0.8836, 0.6689], ["O", 0.6872, 0.8793, 0.6308], ["O", 0.0572, 0.6554, 0.6746], ["O", 0.4735, 0.1665, 0.7669], ["O", 0.0187, 0.5209, 0.6283], ["O", 0.9519, 0.5588, 0.7766], ["O", 0.3201, 0.169, 0.6309], ["O", 0.1433, 0.6806, 0.8177], ["O", 0.8367, 0.1498, 0.6306], ["Si", 0.0124, 0.519, 0.6954], ["Si", 0.17, 0.2158, 0.9402], ["O", 0.3243, 0.677, 0.9634], ["O", 0.2773, 0.4582, 0.7776], ["Si", 0.6996, 0.688, 0.9504], ["O", 0.0013, 0.7839, 0.7462], ["O", 0.9635, 0.299, 0.7714], ["O", 0.5072, 0.2184, 0.9712], ["O", 0.6339, 0.1426, 0.9201], ["Si", 0.216, 0.394, 0.6951], ["O", 0.6886, 0.8514, 0.8724], ["Si", 0.4948, 0.0443, 0.7793], ["Si", 0.5227, 0.4753, 0.8605], ["Si", 0.7407, 0.0531, 0.8078], ["Si", 0.2747, 0.2832, 0.6449], ["O", 0.8283, 0.0094, 0.6781], ["O", 0.0201, 0.6592, 0.924], ["O", 0.9058, 0.4319, 0.8358], ["O", 0.9629, 0.9953, 0.6306], ["O", 0.6285, 0.9128, 0.8245], ["O", 0.9956, 0.4809, 0.9632], ["Si", 0.5424, 0.7532, 0.6467], ["Si", 0.9305, 0.4981, 0.9345], ["O", 0.0939, 0.2638, 0.917], ["O", 0.6058, 0.2935, 0.6309], ["O", 0.4639, 0.7352, 0.9155], ["O", 0.3757, 0.7093, 0.7975], ["O", 0.1769, 0.3117, 0.6253], ["O", 0.6482, 0.1113, 0.7924], ["Si", 0.1487, 0.8104, 0.9322], ["O", 0.9929, 0.9279, 0.7024], ["O", 0.7946, 0.1548, 0.9625], ["O", 0.8362, 0.0317, 0.7843], ["O", 0.6074, 0.6719, 0.664], ["O", 0.2555, 0.3381, 0.9631], ["O", 0.4557, 0.6521, 0.6196], ["O", 0.9373, 0.9621, 0.892], ["O", 0.1874, 0.3521, 0.7274], ["Si", 0.3278, 0.1886, 0.8858], ["O", 0.9168, 0.1097, 0.7302], ["O", 0.4698, 0.1753, 0.8911], ["O", 0.4528, 0.0175, 0.6278], ["O", 0.8412, 0.7052, 0.9636], ["O", 0.422, 0.7279, 0.8603], ["O", 0.6457, 0.3803, 0.7343], ["O", 0.8188, 0.6328, 0.7097], ["Si", 0.2436, 0.3249, 0.7567], ["O", 0.5945, 0.4233, 0.7867], ["Si", 0.8791, 0.983, 0.7087], ["Si", 0.019, 0.6561, 0.6411], ["Si", 0.8982, 0.7879, 0.7224], ["O", 0.1043, 0.4452, 0.6865], ["O", 0.3712, 0.9463, 0.802], ["Si", 0.5289, 0.3277, 0.7594], ["O", 0.0567, 0.5841, 0.7265], ["O", 0.2175, 0.7579, 0.7641], ["O", 0.5447, 0.992, 0.8706], ["O", 0.5579, 0.635, 0.7787], ["O", 0.7301, 0.251, 0.8708], ["O", 0.3034, 0.2225, 0.9192], ["O", 0.57, 0.5227, 0.9579], ["Lu", 0.5538, 0.3373, 0.935], ["Si", 0.776, 0.8801, 0.9015], ["O", 0.1286, 0.9182, 0.913], ["Si", 0.5099, 0.5109, 0.6732], ["Si", 0.7251, 0.4652, 0.7062], ["O", 0.426, 0.1056, 0.6746], ["O", 0.7643, 0.438, 0.9342], ["O", 0.0004, 0.7945, 0.8634], ["O", 0.8821, 0.6628, 0.6317]]}, "structure_after_r2scan": {"lattice_angstrom": [[9.567, 5.524, 0.0], [-9.567, 5.524, 0.0], [0.0, 0.0, 47.383]], "sites_fractional": [["Ga", 0.9973, 0.4969, 0.591], ["Ga", 0.1663, 0.8323, 0.5928], ["Ga", 0.9922, 0.9967, 0.593], ["Ga", 0.1588, 0.3282, 0.5885], ["Ga", 0.3389, 0.6646, 0.5907], ["Ga", 0.3237, 0.1662, 0.5897], ["Ga", 0.4905, 0.508, 0.5922], ["Ga", 0.665, 0.8373, 0.5907], ["Ga", 0.4941, 0.004, 0.5914], ["Ga", 0.6573, 0.331, 0.5942], ["Ga", 0.8353, 0.6646, 0.5942], ["Ga", 0.829, 0.1656, 0.5929], ["N", 0.1708, 0.6672, 0.5789], ["N", 0.3258, 0.0004, 0.5778], ["N", 0.1569, 0.1588, 0.5771], ["N", 0.3257, 0.4952, 0.5763], ["N", 0.499, 0.8396, 0.5783], ["N", 0.4929, 0.3385, 0.5797], ["N", 0.6669, 0.6674, 0.5808], ["N", 0.8299, 0.0002, 0.5776], ["N", 0.6633, 0.1685, 0.5792], ["N", 0.8255, 0.4948, 0.5792], ["N", 0.9987, 0.8324, 0.5795], ["N", 0.993, 0.3302, 0.578], ["Ga", 0.1676, 0.6671, 0.5375], ["Ga", 0.3318, 0.9993, 0.5369], ["Ga", 0.1649, 0.1646, 0.5366], ["Ga", 0.3328, 0.4994, 0.536], ["Ga", 0.5001, 0.8349, 0.537], ["Ga", 0.4999, 0.3346, 0.5378], ["Ga", 0.6676, 0.6666, 0.5379], ["Ga", 0.8338, 0.0008, 0.5371], ["Ga", 0.6669, 0.1674, 0.5379], ["Ga", 0.8315, 0.499, 0.5379], ["Ga", 0.0001, 0.8337, 0.5381], ["Ga", 0.9982, 0.3327, 0.537], ["N", 0.0, 0.5, 0.5238], ["N", 0.1667, 0.8333, 0.5238], ["N", 0.0, 0.0, 0.5238], ["N", 0.1667, 0.3333, 0.5238], ["N", 0.3333, 0.6667, 0.5238], ["N", 0.3333, 0.1667, 0.5238], ["N", 0.5, 0.5, 0.5238], ["N", 0.6667, 0.8333, 0.5238], ["N", 0.5, 0.0, 0.5238], ["N", 0.6667, 0.3333, 0.5238], ["N", 0.8333, 0.6667, 0.5238], ["N", 0.8333, 0.1667, 0.5238], ["Ga", 0.0, 0.5, 0.4825], ["Ga", 0.1667, 0.8333, 0.4825], ["Ga", 0.0, 0.0, 0.4825], ["Ga", 0.1667, 0.3333, 0.4825], ["Ga", 0.3333, 0.6667, 0.4825], ["Ga", 0.3333, 0.1667, 0.4825], ["Ga", 0.5, 0.5, 0.4825], ["Ga", 0.6667, 0.8333, 0.4825], ["Ga", 0.5, 0.0, 0.4825], ["Ga", 0.6667, 0.3333, 0.4825], ["Ga", 0.8333, 0.6667, 0.4825], ["Ga", 0.8333, 0.1667, 0.4825], ["N", 0.1667, 0.6667, 0.469], ["N", 0.3333, 1.0, 0.469], ["N", 0.1667, 0.1667, 0.469], ["N", 0.3333, 0.5, 0.469], ["N", 0.5, 0.8333, 0.469], ["N", 0.5, 0.3333, 0.469], ["N", 0.6667, 0.6667, 0.469], ["N", 0.8333, 1.0, 0.469], ["N", 0.6667, 0.1667, 0.469], ["N", 0.8333, 0.5, 0.469], ["N", 0.0, 0.8333, 0.469], ["N", 1.0, 0.3333, 0.469], ["Ga", 0.1667, 0.6667, 0.4277], ["Ga", 0.3333, 1.0, 0.4277], ["Ga", 0.1667, 0.1667, 0.4277], ["Ga", 0.3333, 0.5, 0.4277], ["Ga", 0.5, 0.8333, 0.4277], ["Ga", 0.5, 0.3333, 0.4277], ["Ga", 0.6667, 0.6667, 0.4277], ["Ga", 0.8333, 1.0, 0.4277], ["Ga", 0.6667, 0.1667, 0.4277], ["Ga", 0.8333, 0.5, 0.4277], ["Ga", 0.0, 0.8333, 0.4277], ["Ga", 1.0, 0.3333, 0.4277], ["N", 0.0, 0.5, 0.4142], ["N", 0.1667, 0.8333, 0.4142], ["N", 0.0, 0.0, 0.4142], ["N", 0.1667, 0.3333, 0.4142], ["N", 0.3333, 0.6667, 0.4142], ["N", 0.3333, 0.1667, 0.4142], ["N", 0.5, 0.5, 0.4142], ["N", 0.6667, 0.8333, 0.4142], ["N", 0.5, 0.0, 0.4142], ["N", 0.6667, 0.3333, 0.4142], ["N", 0.8333, 0.6667, 0.4142], ["N", 0.8333, 0.1667, 0.4142], ["Ga", 0.0, 0.5, 0.3729], ["Ga", 0.1667, 0.8333, 0.3729], ["Ga", 0.0, 0.0, 0.3729], ["Ga", 0.1667, 0.3333, 0.3729], ["Ga", 0.3333, 0.6667, 0.3729], ["Ga", 0.3333, 0.1667, 0.3729], ["Ga", 0.5, 0.5, 0.3729], ["Ga", 0.6667, 0.8333, 0.3729], ["Ga", 0.5, 0.0, 0.3729], ["Ga", 0.6667, 0.3333, 0.3729], ["Ga", 0.8333, 0.6667, 0.3729], ["Ga", 0.8333, 0.1667, 0.3729], ["N", 0.1667, 0.6667, 0.3594], ["N", 0.3333, 1.0, 0.3594], ["N", 0.1667, 0.1667, 0.3594], ["N", 0.3333, 0.5, 0.3594], ["N", 0.5, 0.8333, 0.3594], ["N", 0.5, 0.3333, 0.3594], ["N", 0.6667, 0.6667, 0.3594], ["N", 0.8333, 1.0, 0.3594], ["N", 0.6667, 0.1667, 0.3594], ["N", 0.8333, 0.5, 0.3594], ["N", 0.0, 0.8333, 0.3594], ["N", 1.0, 0.3333, 0.3594], ["H", 0.3333, 1.0, 0.3379], ["H", 0.1667, 0.1667, 0.3379], ["H", 0.3333, 0.5, 0.3379], ["H", 0.5, 0.8333, 0.3379], ["H", 0.6667, 0.6667, 0.3379], ["H", 0.6667, 0.1667, 0.3379], ["H", 0.8333, 0.5, 0.3379], ["H", 0.0, 0.8333, 0.3379], ["H", 1.0, 0.3333, 0.3379], ["Ga", 0.0001, 0.4955, 0.0005], ["Ga", 0.1671, 0.8317, 0.0011], ["Ga", 0.0151, 0.0075, 0.9957], ["Ga", 0.1814, 0.3338, 0.9987], ["Ga", 0.3337, 0.6673, 0.0014], ["Ga", 0.354, 0.173, 0.0005], ["Ga", 0.5091, 0.5069, 0.9991], ["Ga", 0.6719, 0.832, 0.0015], ["Ga", 0.5047, 0.998, 0.0003], ["Ga", 0.6545, 0.324, 0.0009], ["Ga", 0.8389, 0.67, 0.0015], ["Ga", 0.8367, 0.166, 0.9996], ["N", 0.1645, 0.6641, 0.0144], ["N", 0.3399, 0.9991, 0.0132], ["N", 0.18, 0.1665, 0.0129], ["N", 0.341, 0.5039, 0.0129], ["N", 0.5042, 0.8345, 0.014], ["N", 0.5035, 0.3445, 0.0159], ["N", 0.6706, 0.6665, 0.0154], ["N", 0.8433, 0.0014, 0.012], ["N", 0.6685, 0.1652, 0.0138], ["N", 0.8291, 0.4941, 0.0126], ["N", 0.005, 0.8397, 0.0136], ["N", 0.0084, 0.3293, 0.0124], ["Ga", 0.166, 0.6664, 0.055], ["Ga", 0.3342, 0.0, 0.0547], ["Ga", 0.1678, 0.1659, 0.0539], ["Ga", 0.3347, 0.5, 0.0543], ["Ga", 0.5006, 0.8337, 0.055], ["Ga", 0.5002, 0.3355, 0.0558], ["Ga", 0.6664, 0.6657, 0.0554], ["Ga", 0.836, 0.0003, 0.0537], ["Ga", 0.6669, 0.1664, 0.0549], ["Ga", 0.8323, 0.4992, 0.0543], ["Ga", 0.0005, 0.8355, 0.0544], ["Ga", 0.0016, 0.3324, 0.054], ["N", 0.0, 0.5, 0.0683], ["N", 0.1667, 0.8333, 0.0683], ["N", 0.0, 0.0, 0.0683], ["N", 0.1667, 0.3333, 0.0683], ["N", 0.3333, 0.6667, 0.0683], ["N", 0.3333, 0.1667, 0.0683], ["N", 0.5, 0.5, 0.0683], ["N", 0.6667, 0.8333, 0.0683], ["N", 0.5, 0.0, 0.0683], ["N", 0.6667, 0.3333, 0.0683], ["N", 0.8333, 0.6667, 0.0683], ["N", 0.8333, 0.1667, 0.0683], ["Ga", 0.0, 0.5, 0.1096], ["Ga", 0.1667, 0.8333, 0.1096], ["Ga", 0.0, 0.0, 0.1096], ["Ga", 0.1667, 0.3333, 0.1096], ["Ga", 0.3333, 0.6667, 0.1096], ["Ga", 0.3333, 0.1667, 0.1096], ["Ga", 0.5, 0.5, 0.1096], ["Ga", 0.6667, 0.8333, 0.1096], ["Ga", 0.5, 0.0, 0.1096], ["Ga", 0.6667, 0.3333, 0.1096], ["Ga", 0.8333, 0.6667, 0.1096], ["Ga", 0.8333, 0.1667, 0.1096], ["N", 0.1667, 0.6667, 0.1231], ["N", 0.3333, 1.0, 0.1231], ["N", 0.1667, 0.1667, 0.1231], ["N", 0.3333, 0.5, 0.1231], ["N", 0.5, 0.8333, 0.1231], ["N", 0.5, 0.3333, 0.1231], ["N", 0.6667, 0.6667, 0.1231], ["N", 0.8333, 1.0, 0.1231], ["N", 0.6667, 0.1667, 0.1231], ["N", 0.8333, 0.5, 0.1231], ["N", 0.0, 0.8333, 0.1231], ["N", 1.0, 0.3333, 0.1231], ["Ga", 0.1667, 0.6667, 0.1644], ["Ga", 0.3333, 1.0, 0.1644], ["Ga", 0.1667, 0.1667, 0.1644], ["Ga", 0.3333, 0.5, 0.1644], ["Ga", 0.5, 0.8333, 0.1644], ["Ga", 0.5, 0.3333, 0.1644], ["Ga", 0.6667, 0.6667, 0.1644], ["Ga", 0.8333, 1.0, 0.1644], ["Ga", 0.6667, 0.1667, 0.1644], ["Ga", 0.8333, 0.5, 0.1644], ["Ga", 0.0, 0.8333, 0.1644], ["Ga", 1.0, 0.3333, 0.1644], ["N", 0.0, 0.5, 0.1779], ["N", 0.1667, 0.8333, 0.1779], ["N", 0.0, 0.0, 0.1779], ["N", 0.1667, 0.3333, 0.1779], ["N", 0.3333, 0.6667, 0.1779], ["N", 0.3333, 0.1667, 0.1779], ["N", 0.5, 0.5, 0.1779], ["N", 0.6667, 0.8333, 0.1779], ["N", 0.5, 0.0, 0.1779], ["N", 0.6667, 0.3333, 0.1779], ["N", 0.8333, 0.6667, 0.1779], ["N", 0.8333, 0.1667, 0.1779], ["Ga", 0.0, 0.5, 0.2192], ["Ga", 0.1667, 0.8333, 0.2192], ["Ga", 0.0, 0.0, 0.2192], ["Ga", 0.1667, 0.3333, 0.2192], ["Ga", 0.3333, 0.6667, 0.2192], ["Ga", 0.3333, 0.1667, 0.2192], ["Ga", 0.5, 0.5, 0.2192], ["Ga", 0.6667, 0.8333, 0.2192], ["Ga", 0.5, 0.0, 0.2192], ["Ga", 0.6667, 0.3333, 0.2192], ["Ga", 0.8333, 0.6667, 0.2192], ["Ga", 0.8333, 0.1667, 0.2192], ["N", 0.1667, 0.6667, 0.2328], ["N", 0.3333, 1.0, 0.2328], ["N", 0.1667, 0.1667, 0.2328], ["N", 0.3333, 0.5, 0.2328], ["N", 0.5, 0.8333, 0.2328], ["N", 0.5, 0.3333, 0.2328], ["N", 0.6667, 0.6667, 0.2328], ["N", 0.8333, 1.0, 0.2328], ["N", 0.6667, 0.1667, 0.2328], ["N", 0.8333, 0.5, 0.2328], ["N", 0.0, 0.8333, 0.2328], ["N", 1.0, 0.3333, 0.2328], ["H", 0.3333, 1.0, 0.2543], ["H", 0.1667, 0.1667, 0.2543], ["H", 0.3333, 0.5, 0.2543], ["H", 0.5, 0.8333, 0.2543], ["H", 0.6667, 0.6667, 0.2543], ["H", 0.6667, 0.1667, 0.2543], ["H", 0.8333, 0.5, 0.2543], ["H", 0.0, 0.8333, 0.2543], ["H", 1.0, 0.3333, 0.2543], ["O", 0.5182, 0.9319, 0.9549], ["Si", 0.6735, 0.044, 0.94], ["Si", 0.4643, 0.1573, 0.6437], ["O", 0.4543, 0.9356, 0.7547], ["Lu", 0.8675, 0.6111, 0.8394], ["O", 0.2219, 0.5005, 0.8926], ["O", 0.82, 0.4115, 0.6959], ["O", 0.8215, 0.1463, 0.8315], ["O", 0.5764, 0.4317, 0.688], ["O", 0.1538, 0.7984, 0.6324], ["O", 0.6717, 0.49, 0.8618], ["O", 0.4924, 0.5195, 0.8298], ["O", 0.6482, 0.7871, 0.9644], ["Si", 0.2366, 0.7693, 0.8017], ["Si", 0.0158, 0.6541, 0.7548], ["O", 0.386, 0.3071, 0.8639], ["Si", 0.9352, 0.1391, 0.765], ["O", 0.7319, 0.9729, 0.9189], ["Si", 0.3858, 0.6142, 0.8893], ["Si", 0.8558, 0.275, 0.8527], ["O", 0.9948, 0.2942, 0.8685], ["Si", 0.068, 0.3656, 0.8985], ["O", 0.7245, 0.7251, 0.9174], ["O", 0.1678, 0.856, 0.9639], ["O", 0.1875, 0.2543, 0.6763], ["O", 0.3631, 0.4992, 0.6928], ["O", 0.4798, 0.5409, 0.886], ["Si", 0.3923, 0.7812, 0.9397], ["O", 0.754, 0.8243, 0.727], ["O", 0.3551, 0.6676, 0.7464], ["Lu", 0.0346, 0.4554, 0.8005], ["Si", 0.0475, 0.9163, 0.8838], ["Si", 0.3699, 0.6043, 0.7765], ["O", 0.9586, 0.4064, 0.9107], ["O", 0.4212, 0.4137, 0.6464], ["O", 0.0605, 0.0676, 0.9577], ["O", 0.4502, 0.8064, 0.6627], ["O", 0.7569, 0.6615, 0.8098], ["O", 0.284, 0.8173, 0.7109], ["Si", 0.5965, 0.5696, 0.8026], ["Si", 0.5834, 0.1233, 0.8871], ["O", 0.1825, 0.0575, 0.8702], ["Si", 0.8347, 0.0124, 0.6444], ["O", 0.2897, 0.816, 0.9216], ["O", 0.0948, 0.1605, 0.7687], ["O", 0.366, 0.3084, 0.7489], ["Si", 0.558, 0.8552, 0.8572], ["Si", 0.3274, 0.797, 0.741], ["Lu", 0.3153, 0.882, 0.6693], ["O", 0.6824, 0.8698, 0.6316], ["O", 0.0351, 0.6447, 0.6754], ["O", 0.4578, 0.1633, 0.7729], ["O", 0.0085, 0.5164, 0.6287], ["O", 0.9354, 0.5398, 0.7778], ["O", 0.3121, 0.1655, 0.6315], ["O", 0.0995, 0.6901, 0.8191], ["O", 0.8262, 0.1416, 0.6311], ["Si", 0.9921, 0.5103, 0.6964], ["Si", 0.1626, 0.208, 0.9401], ["O", 0.3146, 0.6703, 0.9638], ["O", 0.2556, 0.436, 0.7779], ["Si", 0.6956, 0.6835, 0.9507], ["O", 0.9647, 0.7659, 0.7497], ["O", 0.948, 0.2837, 0.7739], ["O", 0.5041, 0.2162, 0.9714], ["O", 0.627, 0.1338, 0.9199], ["Si", 0.1963, 0.3836, 0.6958], ["O", 0.6789, 0.838, 0.872], ["Si", 0.4763, 0.0344, 0.7817], ["Si", 0.5178, 0.4668, 0.8603], ["Si", 0.7214, 0.0333, 0.8086], ["Si", 0.2629, 0.2776, 0.6457], ["O", 0.8188, 0.0017, 0.6785], ["O", 0.0119, 0.6506, 0.9255], ["O", 0.8996, 0.4164, 0.8348], ["O", 0.959, 0.9935, 0.6312], ["O", 0.6059, 0.8905, 0.8242], ["O", 0.9801, 0.464, 0.9636], ["Si", 0.535, 0.747, 0.6476], ["Si", 0.9213, 0.4883, 0.9347], ["O", 0.0801, 0.2517, 0.9177], ["O", 0.5993, 0.2925, 0.6314], ["O", 0.4527, 0.7185, 0.9161], ["O", 0.2972, 0.6593, 0.7998], ["O", 0.1684, 0.3088, 0.6256], ["O", 0.6306, 0.0946, 0.7937], ["Si", 0.1419, 0.8028, 0.9321], ["O", 0.9731, 0.9137, 0.7051], ["O", 0.7832, 0.1395, 0.9628], ["O", 0.8177, 0.0145, 0.785], ["O", 0.5926, 0.6638, 0.6664], ["O", 0.2495, 0.3318, 0.9627], ["O", 0.4485, 0.6468, 0.6206], ["O", 0.9295, 0.9561, 0.8926], ["O", 0.1649, 0.3362, 0.7278], ["Si", 0.3192, 0.1776, 0.8854], ["O", 0.896, 0.097, 0.7313], ["O", 0.457, 0.1586, 0.8911], ["O", 0.4475, 0.0162, 0.6283], ["O", 0.8372, 0.7018, 0.9641], ["O", 0.4101, 0.7111, 0.8612], ["O", 0.6264, 0.361, 0.7361], ["O", 0.7945, 0.6174, 0.712], ["Si", 0.2223, 0.3048, 0.7565], ["O", 0.5715, 0.4297, 0.7856], ["Si", 0.8605, 0.9714, 0.7097], ["Si", 0.0079, 0.6508, 0.6417], ["Si", 0.8706, 0.773, 0.7242], ["O", 0.0855, 0.4373, 0.6881], ["O", 0.3547, 0.9311, 0.8044], ["Si", 0.5089, 0.3178, 0.7609], ["O", 0.0369, 0.5804, 0.7272], ["O", 0.1899, 0.7585, 0.7651], ["O", 0.5353, 0.9775, 0.8712], ["O", 0.5263, 0.64, 0.782], ["O", 0.7183, 0.2412, 0.8706], ["O", 0.2937, 0.2139, 0.9186], ["O", 0.5667, 0.5187, 0.9586], ["Lu", 0.5446, 0.3325, 0.935], ["Si", 0.7672, 0.8702, 0.9011], ["O", 0.1195, 0.9085, 0.9128], ["Si", 0.4922, 0.5028, 0.6754], ["Si", 0.7035, 0.4498, 0.7082], ["O", 0.4205, 0.1052, 0.6751], ["O", 0.7555, 0.43, 0.9345], ["O", 0.9837, 0.7843, 0.8638], ["O", 0.8729, 0.6603, 0.6319]]}, "definitions": "The barrier for holes is the channel's valence edge less the insulator's, and that for electrons is the insulator's conduction edge less the channel's. By our own rule, the glass's valence edge passes over one filled level for every 20 anions, which in oxides usually puts it 0.2 to 0.7 eV under the highest, and with nitrogen can put it further. Its conduction edge passes over up to as many empty levels that are spread over fewer than ten atoms.", "run_times": ["r²SCAN and HSE06 on the channel's crystal (4 atoms): 11 s on 16 vCPUs (Intel Xeon).", "melt, quench and vibrations of the glass with PET-MAD, 6 runs (115 atoms): 2,272 to 2,447 s each on 4 vCPUs (AMD EPYC).", "r²SCAN relaxation of the glass in the DFT code, 6 runs (115 atoms): 280 to 426 s each on 16 vCPUs (AMD EPYC, Intel Xeon).", "levels of the glass in the DFT code, once with HSE06 and twice with dielectric-dependent PBE0, 6 runs (115 atoms): 407 to 612 s each on 16 vCPUs (AMD EPYC, Intel Xeon).", "melt and quench of the insulator on the channel with PET-MAD, 10 runs (295 atoms): 1,513 to 5,399 s each on 16 vCPUs (AMD EPYC).", "r²SCAN relaxation of the stack in the DFT code, 10 runs (385 atoms): 357 to 681 s each on 16 vCPUs (AMD EPYC, Intel Xeon)."]}